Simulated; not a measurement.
{"property": "core-level binding energies and their shifts (XPS)", "surface": "bare W(110)", "species": "benzotriazole (benzotriazole), adsorbed whole. 4 of its C are each bonded to 1 W of the surface; 2 of its N are each bonded to 1 W of the surface; 1 of its N is bonded to 2 W of the surface; 2 of its C are each bonded to 2 W of the surface; 1 of its H is bonded to 1 W of the surface.", "structure_from": "r²SCAN+rVV10 in our DFT code relaxed it, after a search with a learned potential. It's the lowest structure found in which the adsorbate stays whole, and its reactions, which may lead lower, weren't searched for. In that functional it lies at -4.29 eV from the clean slab and the free adsorbate.", "series": ["Core levels after adsorption of aromatic rings on bare W(110), changing the ring", "Core levels after adsorption of benzotriazole on the close-packed faces of bare metals, changing the metal", "Core levels after adsorption of benzotriazole on the metals, nitrides and oxides that meet in selective deposition, changing the surface"], "slab": "The slab was cut from the bulk crystal, with 4 atomic layers. The lowest 2 are held at the bulk's places. Here its cell has 64 W, 6 C, 3 N and 5 H in all, on 1.13 nm², which makes 0.88 of the added species per nm².", "definition": "A binding energy is the energy that takes one electron out of that atom's core shell, with the other electrons relaxed and the nuclei held, as in the main line of an X-ray photoelectron spectrum (XPS). It counts from the Fermi level. For a shift from a gas, the clean face's work function is added. A shift is this line less the other, so that a positive one is a higher binding energy. Its initial-state part is the change in the depth of the shell's Kohn–Sham level without a hole, and its final-state part is the rest, which is negative where the hole is better screened. Satellites, multiplets and vibrations are left out.", "method": "Plane-wave PAW DFT in VASP 6.6.1, in r²SCAN, RPBE and PBEsol, all on that one structure, with a cutoff of 450 eV, real-space projectors, Gaussian smearing of 0.15 eV, a Γ-centred 3×3 mesh, and the Coulomb kernel cut off across the vacuum. The PAW files are W_sv_GW, C, N_GW and H. Each energy is the difference of two self-consistent total energies, with and without the hole (ΔSCF). The hole is spherical and has no spin, and the rest of the core is frozen. The runs have no spin. The electron goes to the Fermi level. Our own classical correction, for a charge and its mirror image with the calculated dipole, takes out the repulsion of the hole's periodic images. Charges are Bader's, from critic2, and count the hole's own. They're only a rough guide to a shift, since a hole makes its atom's basin swell, and the border between two atoms of one element moves easily. So a species' gain of Bader electrons overstates what the hole draws from the slab, most of all where its atom is bonded to the surface. A bond here is a distance within about 0.4 Å of the sum of two covalent radii.", "scale": "The calculation gives only differences, so each functional is made to match one measured line of each element, which no shift depends on: N 1s at 405.52 eV in NH3 gas (as given by Jana and Herbert, 2023); C 1s at 290.84 eV in CH4 gas (as given by Wang and Chong, 2025); W 4f7/2 at 31.4 eV from the Fermi level in tungsten (as given by the X-Ray Data Booklet).", "known_errors": "Our lab check was on faces of metals, clean and with atoms or small molecules. r²SCAN missed 19 measured shifts of the substrate's own top atoms by 0.07 eV on average, or 20% of their mean size (RPBE by 0.06 eV and PBEsol by 0.06 eV), and by 0.1 at most, and had the right sign in 15 of the 15 of 0.2 eV or more. It missed 34 binding energies by 0.20 eV on average, or 0.05% (RPBE by 0.26 eV and PBEsol by 0.27 eV), and by 0.7 at most. In a change of those from one species or surface to another it missed by 0.29 eV, or 23% of the changes' mean size. That met our own marks. It had no case like this one, with such a species on this sort of substrate, so these values' errors may be larger. On the molecules by which we chose the PAW files, r²SCAN's shifts differed on average from those of all-electron PySCF, whose whole core relaxes, by 0.04 eV for N (1%; 8 molecules; 0.02 eV in the final-state part alone), 0.05 eV for C (1%; 10 molecules; 0.03 eV in the final-state part alone) and 0.07 eV for W (1%; 4 molecules; 0.03 eV in the final-state part alone). In tests on Al, Cu or Ru, a line moved by 0.02 eV on average and 0.07 at most with the holes twice as far apart, at the same coverage (6 holes, in PBEsol); by 0.01 eV on average and 0.02 at most with a finer k-mesh (6 holes, in PBEsol); by 0.04 eV on average and 0.14 at most with a cutoff of 600 eV and exact projectors (6 holes, in r²SCAN). At the top of a tall species the holes' distance moved one by 0.11 eV. No thicker slab of a metal was tested. No shift of a surface species from a free molecule was checked against measurements, and such a one also has the error of the face's vacuum level. The lines are for this coverage, and include the field of the species in the other cells. In three PBEsol tests outside metals, a quarter of the coverage moved a line by 0.14 to 0.37 eV, or 14 to 27% of the species' change to the vacuum level. A line also depends on its structure: bonds 0.02 Å shorter moved one molecule's Hf 4f by 0.22 eV.", "substrate": {"about": "Its own lines are of a hole in a supercell of 64 atoms of the bulk crystal, at the slab's calculated lattice. The scales' crystals have lattices of their own, so even a pure metal's line can differ a little from the one that sets its scale.", "binding_energy_eV": {"W 4f7/2": {"r²SCAN": 31.39, "RPBE": 31.39, "PBEsol": 31.39}}, "clean_face's_work_function_eV": {"r²SCAN": 4.92, "RPBE": 4.68, "PBEsol": 4.92}, "work_function_with_the_species_in_r²SCAN_eV": 3.87}, "lines": [{"line": "N 1s", "atom": "N1", "which_is": "N in benzotriazole, bonded to C and N, and to 2 W of the surface", "atoms_like_it_with_itself": 1, "bond_lengths_ang": {"C": [1.41], "N": [1.43], "surface W": [2.2, 2.28]}, "height_over_the_clean_face's_outermost_heavy_atom_ang": 1.7, "binding_energy_eV": {"r²SCAN": 399.58, "RPBE": 399.6, "PBEsol": 399.79}, "shifts": [{"from": "free benzotriazole's N bonded to N and C", "eV": {"r²SCAN": -0.69, "RPBE": -0.76, "PBEsol": -0.55}, "initial-state_part_in_r²SCAN_eV": 2.73, "final-state_part_in_r²SCAN_eV": -3.42}], "in_r²SCAN": {"bader_charge_without_and_with_the_hole_e": [-0.88, -0.92], "species'_gain_of_bader_electrons_with_the_hole": 0.83, "correction_for_the_hole's_images_already_included_eV": 0.0}}, {"line": "C 1s", "atom": "C2", "which_is": "C in benzotriazole, bonded to H and 2 C, and to 2 W of the surface", "atoms_like_it_with_itself": 1, "bond_lengths_ang": {"H": [1.08], "C": [1.44, 1.46], "surface W": [2.54, 2.62]}, "height_over_the_clean_face's_outermost_heavy_atom_ang": 2.3, "binding_energy_eV": {"r²SCAN": 284.58, "RPBE": 284.58, "PBEsol": 284.69}, "shifts": [{"from": "free benzotriazole's C bonded to H and 2 C (the one at 290.62 eV in r²SCAN, 1.38 and 1.41 Å from its heavy neighbours)", "eV": {"r²SCAN": -1.12, "RPBE": -1.23, "PBEsol": -1.09}, "initial-state_part_in_r²SCAN_eV": 1.68, "final-state_part_in_r²SCAN_eV": -2.8}], "in_r²SCAN": {"bader_charge_without_and_with_the_hole_e": [-0.18, -1.23], "species'_gain_of_bader_electrons_with_the_hole": 0.86, "correction_for_the_hole's_images_already_included_eV": 0.0}}, {"line": "C 1s", "atom": "C3", "which_is": "C in benzotriazole, bonded to H and 2 C, and to 2 W of the surface", "atoms_like_it_with_itself": 1, "bond_lengths_ang": {"H": [1.11], "C": [1.45, 1.47], "surface W": [2.37, 2.52]}, "height_over_the_clean_face's_outermost_heavy_atom_ang": 1.9, "binding_energy_eV": {"r²SCAN": 284.92, "RPBE": 284.93, "PBEsol": 285.04}, "shifts": [{"from": "free benzotriazole's C bonded to H and 2 C (the one at 290.57 eV in r²SCAN, 1.38 and 1.40 Å from its heavy neighbours)", "eV": {"r²SCAN": -0.74, "RPBE": -0.84, "PBEsol": -0.69}, "initial-state_part_in_r²SCAN_eV": 2.1, "final-state_part_in_r²SCAN_eV": -2.84}], "in_r²SCAN": {"bader_charge_without_and_with_the_hole_e": [-0.3, -1.22], "species'_gain_of_bader_electrons_with_the_hole": 0.82, "correction_for_the_hole's_images_already_included_eV": 0.0}}, {"line": "N 1s", "atom": "N4", "which_is": "N in benzotriazole, bonded to 2 N, and to W of the surface", "atoms_like_it_with_itself": 1, "bond_lengths_ang": {"N": [1.43, 1.53], "surface W": [2.17]}, "height_over_the_clean_face's_outermost_heavy_atom_ang": 2.0, "binding_energy_eV": {"r²SCAN": 399.13, "RPBE": 399.13, "PBEsol": 399.31}, "shifts": [{"from": "free benzotriazole's N bonded to 2 N", "eV": {"r²SCAN": -2.11, "RPBE": -2.18, "PBEsol": -1.99}, "initial-state_part_in_r²SCAN_eV": 0.99, "final-state_part_in_r²SCAN_eV": -3.1}], "in_r²SCAN": {"bader_charge_without_and_with_the_hole_e": [-0.4, -0.51], "species'_gain_of_bader_electrons_with_the_hole": 0.82, "correction_for_the_hole's_images_already_included_eV": 0.0}}, {"line": "N 1s", "atom": "N5", "which_is": "N in benzotriazole, bonded to H, C and N, and to W of the surface", "atoms_like_it_with_itself": 1, "bond_lengths_ang": {"H": [1.02], "C": [1.44], "N": [1.53], "surface W": [2.2]}, "height_over_the_clean_face's_outermost_heavy_atom_ang": 2.1, "binding_energy_eV": {"r²SCAN": 400.54, "RPBE": 400.54, "PBEsol": 400.66}, "shifts": [{"from": "free benzotriazole's N bonded to H, C and N", "eV": {"r²SCAN": -1.47, "RPBE": -1.56, "PBEsol": -1.4}, "initial-state_part_in_r²SCAN_eV": 1.34, "final-state_part_in_r²SCAN_eV": -2.81}], "in_r²SCAN": {"bader_charge_without_and_with_the_hole_e": [-0.92, -1.02], "species'_gain_of_bader_electrons_with_the_hole": 0.77, "correction_for_the_hole's_images_already_included_eV": 0.0}}, {"line": "C 1s", "atom": "C6", "which_is": "C in benzotriazole, bonded to N and 2 C, and to W of the surface", "atoms_like_it_with_itself": 1, "bond_lengths_ang": {"N": [1.41], "C": [1.42, 1.45], "surface W": [2.2]}, "height_over_the_clean_face's_outermost_heavy_atom_ang": 2.1, "binding_energy_eV": {"r²SCAN": 285.43, "RPBE": 285.41, "PBEsol": 285.57}, "shifts": [{"from": "free benzotriazole's C bonded to N and 2 C (the one at 291.17 eV in r²SCAN, 1.38, 1.40 and 1.41 Å from its heavy neighbours)", "eV": {"r²SCAN": -0.82, "RPBE": -0.95, "PBEsol": -0.8}, "initial-state_part_in_r²SCAN_eV": 2.12, "final-state_part_in_r²SCAN_eV": -2.94}], "in_r²SCAN": {"bader_charge_without_and_with_the_hole_e": [0.22, -0.88], "species'_gain_of_bader_electrons_with_the_hole": 0.92, "correction_for_the_hole's_images_already_included_eV": 0.0}}, {"line": "C 1s", "atom": "C7", "which_is": "C in benzotriazole, bonded to 2 C and N, and to W of the surface", "atoms_like_it_with_itself": 1, "bond_lengths_ang": {"C": [1.42, 1.46], "N": [1.44], "surface W": [2.43]}, "height_over_the_clean_face's_outermost_heavy_atom_ang": 2.1, "binding_energy_eV": {"r²SCAN": 285.78, "RPBE": 285.76, "PBEsol": 285.92}, "shifts": [{"from": "free benzotriazole's C bonded to N and 2 C (the one at 291.79 eV in r²SCAN, 1.36, 1.39 and 1.41 Å from its heavy neighbours)", "eV": {"r²SCAN": -1.09, "RPBE": -1.19, "PBEsol": -1.04}, "initial-state_part_in_r²SCAN_eV": 1.95, "final-state_part_in_r²SCAN_eV": -3.04}], "in_r²SCAN": {"bader_charge_without_and_with_the_hole_e": [0.16, -0.89], "species'_gain_of_bader_electrons_with_the_hole": 0.88, "correction_for_the_hole's_images_already_included_eV": 0.0}}, {"line": "C 1s", "atom": "C8", "which_is": "C in benzotriazole, bonded to H and 2 C, and to W of the surface", "atoms_like_it_with_itself": 2, "bond_lengths_ang": {"H": [1.08], "C": [1.44, 1.47], "surface W": [2.23]}, "height_over_the_clean_face's_outermost_heavy_atom_ang": 2.2, "binding_energy_eV": {"r²SCAN": 284.03, "RPBE": 284.06, "PBEsol": 284.17}, "shifts": [{"from": "free benzotriazole's C bonded to H and 2 C (the one at 290.48 eV in r²SCAN, 1.38 and 1.41 Å from its heavy neighbours)", "eV": {"r²SCAN": -1.54, "RPBE": -1.62, "PBEsol": -1.48}, "initial-state_part_in_r²SCAN_eV": 1.15, "final-state_part_in_r²SCAN_eV": -2.69}], "in_r²SCAN": {"bader_charge_without_and_with_the_hole_e": [-0.24, -1.26], "species'_gain_of_bader_electrons_with_the_hole": 0.85, "range_of_the_like_atoms'_initial-state_shifts_from_this_one_eV": [0.0, 0.26], "correction_for_the_hole's_images_already_included_eV": 0.0}}, {"line": "W 4f7/2", "atom": "W9", "which_is": "surface W bonded to 10 W, and to 3 C and N of the species", "atoms_like_it_with_itself": 1, "bond_lengths_ang": {"W": "2.65 to 3.27", "species C": [2.2, 2.43, 2.52], "species N": [2.28]}, "height_over_the_clean_face's_outermost_heavy_atom_ang": 0.0, "binding_energy_eV": {"r²SCAN": 31.33, "RPBE": 31.35, "PBEsol": 31.35}, "shifts": [{"from": "the substrate's own line", "eV": {"r²SCAN": -0.06, "RPBE": -0.04, "PBEsol": -0.04}, "initial-state_part_in_r²SCAN_eV": 0.04, "final-state_part_in_r²SCAN_eV": -0.1}], "in_r²SCAN": {"bader_charge_without_and_with_the_hole_e": [0.33, -0.23], "correction_for_the_hole's_images_already_included_eV": 0.0}}, {"line": "W 4f7/2", "atom": "W10", "which_is": "surface W bonded to H and 10 W, and to C of the species", "atoms_like_it_with_itself": 1, "bond_lengths_ang": {"H": [2.22], "W": "2.66 to 3.17", "species C": [2.37]}, "height_over_the_clean_face's_outermost_heavy_atom_ang": 0.0, "binding_energy_eV": {"r²SCAN": 31.11, "RPBE": 31.11, "PBEsol": 31.12}, "shifts": [{"from": "the substrate's own line", "eV": {"r²SCAN": -0.28, "RPBE": -0.28, "PBEsol": -0.27}, "initial-state_part_in_r²SCAN_eV": -0.16, "final-state_part_in_r²SCAN_eV": -0.12}], "in_r²SCAN": {"bader_charge_without_and_with_the_hole_e": [0.12, -0.47], "correction_for_the_hole's_images_already_included_eV": 0.0}}, {"line": "W 4f7/2", "atom": "W11", "which_is": "surface W bonded to 10 W, and to 2 C of the species", "atoms_like_it_with_itself": 2, "bond_lengths_ang": {"W": "2.74 to 3.20", "species C": [2.23, 2.62]}, "height_over_the_clean_face's_outermost_heavy_atom_ang": 0.1, "binding_energy_eV": {"r²SCAN": 31.29, "RPBE": 31.29, "PBEsol": 31.3}, "shifts": [{"from": "the substrate's own line", "eV": {"r²SCAN": -0.1, "RPBE": -0.1, "PBEsol": -0.09}, "initial-state_part_in_r²SCAN_eV": 0.04, "final-state_part_in_r²SCAN_eV": -0.14}], "in_r²SCAN": {"bader_charge_without_and_with_the_hole_e": [0.31, -0.28], "correction_for_the_hole's_images_already_included_eV": 0.0}}, {"line": "W 4f7/2", "atom": "W12", "which_is": "surface W bonded to 10 W, and to N of the species", "atoms_like_it_with_itself": 3, "bond_lengths_ang": {"W": "2.67 to 3.18", "species N": [2.2]}, "height_over_the_clean_face's_outermost_heavy_atom_ang": 0.1, "binding_energy_eV": {"r²SCAN": 31.33, "RPBE": 31.33, "PBEsol": 31.34}, "shifts": [{"from": "the substrate's own line", "eV": {"r²SCAN": -0.06, "RPBE": -0.06, "PBEsol": -0.05}, "initial-state_part_in_r²SCAN_eV": 0.08, "final-state_part_in_r²SCAN_eV": -0.14}], "in_r²SCAN": {"bader_charge_without_and_with_the_hole_e": [0.25, -0.32], "range_of_the_like_atoms'_initial-state_shifts_from_this_one_eV": [-0.02, 0.06], "correction_for_the_hole's_images_already_included_eV": 0.0}}], "agreement_of_the_functionals": {"shifts_whose_sign_they_agree_on": 9, "shifts_whose_sign_they_disagree_on": 0, "other_shifts_within_0.1_eV_of_zero_in_one_or_more": 3, "their_mean_span": "0.11 eV, or 13% of the shifts' mean size"}, "clean_face's_top_atoms'_binding_energies_in_r²SCAN_eV": ["W bonded to 10 W, 0.0 Å deep: 31.16", "W bonded to 14 W, 2.2 Å deep: 31.40"], "structure": {"about": "In Å, with z along the outward normal. The atoms with lines are numbered, and the rest of the species and the slab's nearest atoms follow.", "cell_ang": [[10.951, 0.0, 0.0], [-3.65, 10.325, 0.0], [0.0, 0.0, 20.0]], "atoms": ["N1 0.00 0.00 0.00", "C2 3.78 1.73 0.59", "C3 1.35 2.12 0.20", "N4 0.23 -1.39 0.25", "N5 1.75 -1.52 0.39", "C6 1.14 0.71 0.43", "C7 2.25 -0.17 0.40", "C8 2.68 2.66 0.54", "W9 1.37 0.52 -1.75", "W10 0.39 3.10 -1.73", "W11 3.19 3.04 -1.60", "W12 -1.39 0.50 -1.62", "C 3.62 0.27 0.60", "H 2.73 3.55 1.16", "H 4.71 2.09 1.01", "H 4.30 -0.31 1.21", "H 1.91 -2.06 1.24", "H 0.49 2.78 0.47", "W -0.49 -2.17 -1.63", "W 2.30 -2.16 -1.64", "W 4.14 0.44 -1.57", "W 2.29 1.77 -3.89", "W -0.49 5.62 -1.71", "W 1.36 4.34 -3.87", "W -2.28 3.02 -1.70", "W -0.48 1.75 -3.87", "W 0.42 -0.85 -3.86", "W -4.10 0.46 -1.71", "W 5.93 3.04 -1.72", "W -2.29 -0.84 -3.85", "W 2.26 5.64 -1.72", "W 4.09 4.34 -3.88", "W -1.39 4.34 -3.89", "W 3.17 -0.82 -3.86", "W -3.21 1.74 -3.88", "W 4.99 5.62 -1.73", "W 5.00 1.77 -3.87", "W -3.20 -2.12 -1.71", "W 5.00 -2.13 -1.71"]}, "run_times": ["the ground state of a slab in VASP, in PBEsol and then RPBE and then r²SCAN (78 atoms): 2,949 s on 16 vCPUs (AMD EPYC).", "a core hole of a slab in VASP, in PBEsol and then RPBE and then r²SCAN, 12 runs (78 atoms): 3,650 to 9,871 s each on 16 vCPUs (AMD EPYC, Intel Xeon)."]}